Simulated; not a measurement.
{"formula": "MgGa2SiAs4", "space_group": "I-42m", "property": "doping limits", "method": {"name": "r²SCAN supercells of the charged native defects, at one k-point, corrected for their size, and set against HSE06's band edges", "program": "VASP 6.6.1, with our DFT code for the band edges and the permittivity, and pydefect 0.10.1 for the correction", "known_error": "Where two crystals' limits differed by 0.75 eV or more, the one with the lower value had reached the higher measured carrier density in 26 of 26 p-type pairs, mostly against three oxides, and 36 of 47 n-type ones, and in wide gaps the limits can be too hopeful by 0.7 eV or more."}, "notes": ["A limit is the Fermi level at which the first of these native defects costs nothing, and says nothing of whether a dopant dissolves or is shallow.", "The remaining notes are on the crystal's structure and ground state.", "The gap in r²SCAN is typically 20 to 30% too narrow, by our tests."], "structure": {"cell": {"a": 5.769, "c": 11.111}, "sites": [["Mg", "2a", 0, 0, 0], ["Ga", "4d", 0, 0.5, 0.25], ["Si", "2b", 0, 0, 0.5], ["As", "8i", 0.2341, 0.2341, 0.3751]], "relaxed_in": "r²SCAN", "starting_structure": "a calculated one from the Alexandria database"}, "values": {"host_band_gap_eV": 1.55, "p_type_limit_above_valence_band_eV": 0.57, "n_type_limit_below_conduction_band_eV": 0.43, "growth_for_these_limits": "the best for each doping"}, "ground_state": {"method": "r²SCAN", "program": "our DFT code", "energy_above_hull_meV_per_atom": 14, "magnetic_order": "none"}, "notes_on_the_results": {"notes": ["The limits are from vacancies of Mg, Ga, Si and As; the vacancy of a whole SiAs₄ ion; interstitial Mg, Ga, Si and As; the antisites As on Mg, As on Ga, As on Si, Mg on As, Ga on Mg, Si on Mg, Si on Ga, Mg on Ga, Mg on Si, Ga on As, Ga on Si and Si on As. Net charges are in brackets, with any spin. With its electrons paired, each is taken at its usual charges, or, if it has none, at growing charges of both signs, up to one that is too great for it, and beyond 4 only as far as its ions' full charges lead. Unpaired electrons are tried where one of those states has a level for them. A listed state needn't be the defect's stable one anywhere in the gap, and at a high charge may include carriers that the host traps beside it. No molecular ion was calculated as an interstitial. The supercell has 48 atoms, and its images lie 10.7 Å apart. There, at one mean-value k-point, away from Γ, VASP relaxed 85 defect structures with PBEsol, and then, with r²SCAN, each defect's best at each charge that it held. A relaxation stops, often at its first step in the second functional, once it is predicted to gain under 4 meV more in the first or 8 meV in the second, and that gain is counted. One that runs out of steps may have up to 50 meV left. The size correction (after Kumagai and Oba) uses a static permittivity of 12.5.", "Aligned by the mean electrostatic potential, HSE06's valence-band top lies 0.19 eV below r²SCAN's, and its conduction-band bottom 0.19 eV above r²SCAN's, whose gap is 1.18 eV with the supercell's settings. The chemical potentials are bounded by the crystal's competing phases, calculated in our DFT code with r²SCAN at 0 K. Any lower form of its own formula is ignored. These energies put the crystal 14 meV per atom above its competing phases of other formulas, which is within the functional's error, so it is taken as level with them, which narrows the chemical potentials' range or fixes them.", "p-type limit: 0.57 eV, counted from the valence-band top into the gap. With the Fermi level there, Ga on Mg (+) costs nothing. This is with chemical potentials, counted from the elements at 0 K, of −1.28 eV for Mg, −0.85 eV for Ga, −0.28 eV for Si and −0.06 eV for As, in equilibrium with solid GaAs from the Materials Project, solid MgSiAs₂ from the Materials Project, solid Mg₃As₂ from the Materials Project and solid MgAs₄ from the Materials Project.", "In that growth, with the Fermi level at the valence-band top, the formation energies, in the order in which the donors would pin it, are −0.57 eV for Ga on Mg (+), −0.33 eV for Si on Ga (+), −0.39 eV for Si on Mg (2+), 0.47 eV for As on Mg (3+), 0.37 eV for As on Ga (2+), 0.20 eV for As on Si (+), 0.47 eV for As on Mg (2+, spin 1/2), 0.74 eV for interstitial Mg (2+), 2.03 eV for interstitial Ga (3+), 0.70 eV for As on Ga (+, spin 1/2), 2.29 eV for the As vacancy (3+), 0.81 eV for Si on Mg (+, spin 1/2), 3.28 eV for interstitial Si (4+), 0.85 eV for As on Mg (+), 2.64 eV for interstitial As (3+), 3.16 eV for Mg on As (3+), 2.27 eV for the As vacancy (2+, spin 1/2), 2.39 eV for interstitial As (2+, spin 1/2), 9.92 eV for the SiAs₄ vacancy (8+), 2.56 eV for interstitial Si (2+), 3.09 eV for Mg on As (2+, spin 1/2), 2.13 eV for interstitial As (+), 2.15 eV for the As vacancy (+), 2.65 eV for interstitial Ga (+), 3.27 eV for Mg on As (+) and 3.65 eV for interstitial Si (+, spin 1/2). Where a defect costs more at a greater charge, by these energies it never takes that charge with the Fermi level in the gap. Ga on Mg (+) has 4 As at 2.49 Å, where Mg had 4 As at 2.58 Å.", "n-type limit: 0.43 eV, counted from the conduction-band bottom into the gap. With the Fermi level there, Mg on Ga (−) costs nothing. This is with chemical potentials, counted from the elements at 0 K, of −1.35 eV for Mg, −0.82 eV for Ga, −0.16 eV for Si and −0.09 eV for As, in equilibrium with solid GaAs from the Materials Project, solid MgSiAs₂ from the Materials Project, solid SiAs (structure by analogy) and solid SiAs₂ from the Materials Project. The limit depends on how stable solid SiAs really is, for which only a predicted structure was used.", "In that growth, with the Fermi level at the conduction-band bottom, the formation energies, in the order in which the acceptors would pin it, are −0.43 eV for Mg on Ga (−), −0.28 eV for Ga on Si (−), 0.07 eV for the Mg vacancy (2−), 0.19 eV for Mg on Si (2−), 0.46 eV for the Ga vacancy (3−), 0.91 eV for the Ga vacancy (2−, spin 1/2), 2.11 eV for the Si vacancy (4−), 1.71 eV for the Si vacancy (3−, spin 1/2), 2.54 eV for the As vacancy (3−), 0.89 eV for Si on As (−), 2.26 eV for Ga on As (2−), 2.28 eV for the As vacancy (2−, spin 1/2), 1.14 eV for the Mg vacancy (−, spin 1/2), 1.19 eV for Mg on Si (−, spin 1/2), 4.69 eV for interstitial As (3−), 5.28 eV for Mg on As (3−), 4.01 eV for interstitial As (2−, spin 1/2), 4.27 eV for Mg on As (2−, spin 1/2), 2.14 eV for Ga on As (−, spin 1/2), 2.36 eV for the As vacancy (−), 2.49 eV for interstitial As (−) and 3.49 eV for Mg on As (−). Where a defect costs more at a greater charge, by these energies it never takes that charge with the Fermi level in the gap. Mg on Ga (−) has 4 As at 2.55 Å, where Ga had 4 As at 2.47 Å.", "The SiAs₄ vacancy (7+), interstitial Ga (2+), interstitial Si (3+), Mg on As (5+) and Mg on As (4+) are left out, since each doesn't hold that charge here, and takes electrons from the valence band or from distant atoms. Ga on Mg (−), Ga on Si (3−) and Ga on Si (2−) are left out, since each doesn't hold that charge here, and gives electrons to the conduction band or to distant atoms. Whether a defect holds a charge was tested only in PBEsol or r²SCAN, so a state that is left out might be held with the Fermi level between r²SCAN's band edge and HSE06's. A hole or an electron in a wide orbital that is made of a band's own states is taken to move with that band's edge from r²SCAN to HSE06. The formation energies above include that change, which is 0.37 eV for interstitial Si (4+), 0.19 eV for the Mg vacancy (−, spin 1/2), 0.19 eV for interstitial As (2−, spin 1/2), 0.38 eV for Mg on As (3−), 0.19 eV for Mg on As (2−, spin 1/2) and 0.19 eV for Mg on Si (−, spin 1/2)."]}, "run_times": {"this_property": ["Our DFT code, r²SCAN single point (8 atoms, 75 k-points): 7 s on 4 vCPUs (AMD EPYC).", "Our DFT code, HSE06 single point with band energies (8 atoms, 75 k-points, bands at 2 k-points): 46 s on 16 vCPUs (AMD EPYC).", "Our DFT code, r²SCAN single point with band energies (8 atoms, 5×5×5 k-mesh, bands at 4 k-points): 8 s on 4 vCPUs (AMD EPYC).", "Our DFT code, r²SCAN DFPT Γ-point phonons, permittivity and Born charges with their ground state (8 atoms, 147 k-points, 8×8×8 k-mesh for the density and further k-points of its own for the field's response): 46 s on 16 vCPUs (AMD EPYC).", "pydefect, finite-size charge corrections, 133 runs: 2 to 3 s each on 4 vCPUs (AMD EPYC), summing to 4.7 min.", "Its runs, timed or not, include those on the perfect crystal, and any on an element, but not those behind its hull of competing phases."]}}